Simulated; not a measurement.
{"formula": "HfTiO4", "space_group": "I-4m2", "property": "infrared spectrum", "method": {"name": "r²SCAN, from the harmonic vibrations at Γ and the Born charges", "program": "dft", "known_error": "In our tests of r²SCAN on 200 measured infrared and Raman lines of 41 crystals, half of the frequencies were within 1.6% and nine in ten within 7%, soft ones worst, but no intensity was compared with a measurement."}, "notes": ["By symmetry, the optical modes are 2A1, seen in Raman spectra alone; and 3B2 + 5E, seen in both Raman and infrared spectra.", "Only a few kinds of bond are examined in naming a mode's motion, so it may also stretch others.", "The lines are at their harmonic, transverse frequencies, and a negative one is imaginary. Stability away from Γ wasn't calculated. Intensities are areas, averaged over directions and for a mole of the formula as it's written. A relative one has the largest as 100, and is null where symmetry forbids the line. Brackets give the direction of the field that is absorbed. Only the main shares of the kinetic energy are given.", "The values leave out spin–orbit coupling.", "The remaining notes are on the crystal's structure and ground state.", "The gap in r²SCAN is typically 20 to 30% too narrow, by our tests."], "caution": "Some of these results are doubtful; see the notes after them.", "values": {"infrared_active_lines": 8, "strongest_line_cm-1": null, "as_calculated_for_the_unstable_structure": {"strongest_line_cm-1": null, "its_intensity_km_per_mol": null, "total_intensity_km_per_mol": 10465, "highest_polar_longitudinal_frequency_cm-1": 813, "lines": [{"frequency_cm-1": -131, "symmetry": "E (⊥ c)", "relative_intensity": 100, "raman_active": true, "kinetic_energy": "Ti 80%", "motion": "stretches Ti–O"}, {"frequency_cm-1": 160, "symmetry": "E (⊥ c)", "relative_intensity": 0, "raman_active": true, "kinetic_energy": "O 99%"}, {"frequency_cm-1": 230, "symmetry": "E (⊥ c)", "relative_intensity": 64, "raman_active": true, "kinetic_energy": "O 75%, Hf 25%"}, {"frequency_cm-1": 283, "symmetry": "B2 (∥ c)", "relative_intensity": 13, "raman_active": true, "kinetic_energy": "O 40%, Hf 38%, Ti 22%", "motion": "stretches Hf–O"}, {"frequency_cm-1": 408, "symmetry": "B2 (∥ c)", "relative_intensity": 55, "raman_active": true, "kinetic_energy": "Ti 61%, O 39%", "motion": "stretches Ti–O"}, {"frequency_cm-1": 412, "symmetry": "E (⊥ c)", "relative_intensity": 54, "raman_active": true, "kinetic_energy": "O 95%", "motion": "stretches Ti–O"}, {"frequency_cm-1": 500, "symmetry": "A1", "relative_intensity": null, "raman_active": true, "kinetic_energy": "O 100%", "motion": "stretches Hf–O"}, {"frequency_cm-1": 510, "symmetry": "B2 (∥ c)", "relative_intensity": 2, "raman_active": true, "kinetic_energy": "O 99%"}, {"frequency_cm-1": 586, "symmetry": "A1", "relative_intensity": null, "raman_active": true, "kinetic_energy": "O 100%", "motion": "stretches Ti–O"}, {"frequency_cm-1": 684, "symmetry": "E (⊥ c)", "relative_intensity": 17, "raman_active": true, "kinetic_energy": "O 98%", "motion": "stretches Hf–O"}]}}, "structure": {"cell": {"a": 3.889, "c": 10.081}, "sites": [["Hf", "2a", 0, 0, 0], ["Ti", "2c", 0, 0.5, 0.25], ["O", "4e", 0, 0, 0.2131], ["O", "4f", 0, 0.5, 0.0546]], "relaxed_in": "r²SCAN", "starting_structure": "a calculated one from the Open Quantum Materials Database"}, "ground_state": {"method": "r²SCAN", "program": "dft", "energy_above_hull_meV_per_atom": 46, "magnetic_order": "none"}, "notes_on_the_results": {"notes": ["The mode at 131i cm⁻¹ would give the strongest line if its frequency were real. No line or strength counts as a value, since the structure is unstable.", "The Born charges, as means over directions and each element's atoms, are 5.10 for Hf, 6.23 for Ti and −2.83 for O. A line's dipole needn't follow from the mean Born charges, since their principal values run from −5.39 to −1.03 for O.", "An imaginary frequency means that in r²SCAN the crystal would distort along that vibration. Moving the atoms along the vibration at 131i cm⁻¹ would lower the space group to Cm or C2, or further, depending on how its components are combined.", "The remaining notes are on the crystal's structure and ground state.", "Another structure of this formula, one from the Materials Project in space group P1, lies 17 meV per atom below the crystal."]}, "run_times": {"this_property": ["r²SCAN DFPT Γ-point phonons, permittivity and Born charges with their ground state (6 atoms, 200 k-points, further k-points of its own for the field's response): 29 s on 4 vCPUs (AMD EPYC)."]}}